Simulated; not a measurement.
{"material": "amorphous SiO₂/largely crystalline HfO₂ with an oxide layer of 50% C and 50% Ta", "family": "dipole layers between amorphous silica and largely crystalline hafnia", "design": {"dopant": "Ta", "codopant": "C", "share": 50}, "added_cations_1e14_per_cm2": {"C": 3.63, "Ta": 3.63}, "method": "Learned potentials made this structure. NEP89 quenched the two films, and PET-MAD relaxed them, and then, with every mass set to 25 u, melted the middle of the stack at 5000 K, held it at 3200 K for 4.5 ps, cooled it to 1400 K in 9 ps and then to 100 K, and relaxed it. r²SCAN at 500 eV (PAW, Γ point, dipole correction) then relaxed it for up to 12 steps, towards 0.12 eV/Å. Atoms tagged 0 stayed where the potentials put them, and those tagged 2 moved as one body. The undoped stacks' and crystalline oxides' values were calculated beforehand in the DFT code, with the same PAW files. A threshold shift is the vacuum step of a blank, which is the same stack with a layer of HfO₂, less this stack's. In trials with C alone, no chain of bonds joined the silica to the hafnia in 12 of 16 cells. The shift of such a cell is that of two separate faces with the oxide between them, and not of a bonded gate stack. About half of the carbon was free CO₂.", "check_against_measurements": "This method missed its check: for six elements, differences between mean shifts were 0.32 V off, where 0.25 was allowed and predicting no change gives 0.44. That supports a large change's direction, and not its size. The other quantities are unchecked.", "limits": "There is no silicon channel, gate metal or fixed charge, and the layer was put at the interface by hand. The potentials have no explicit long-range electrostatics. PET-MAD's energies favour large dipoles more than r²SCAN's do, so it probably exaggerates differences between layers. The slab's free faces can set its gap. The melt's height is fixed by an assumed volume for each oxide, which the added thickness mostly repeats.", "note": "This is one small glass. Its step scatters from glass to glass by 0.6 to 1.2 V, depending on the layer, so only the mean of many is a prediction. A state's shares are as the DFT code divides it among the atoms, and another division would give other shares.", "zero_of_the_shifts": "The blank only adds HfO₂ to HfO₂, which should shift nothing, yet its vacuum step lies 0.26 ± 0.05 V from that of the stack with no layer, for an unknown cause. So the zero of these shifts is unsure by about that much, and those from the blank were mostly more negative than the measured ones.", "threshold_shift_of_all_cells_V": {"mean": -0.28, "standard_error": 0.088, "cells": 122, "mean_from_the_stack_with_no_layer": -0.017}, "r2SCAN": {"vacuum_step_hafnia_less_silica_eV": -2.207, "slab_gap_eV": 3.971, "highest_filled_state_shares": {"O": 0.95, "Si": 0.05, "Hf": 0.0, "C": 0.0, "Ta": 0.0}, "lowest_empty_state_shares": {"O": 0.34, "Si": 0.0, "Hf": 0.06, "C": 0.01, "Ta": 0.6}, "threshold_shift_V": 0.349, "largest_force_left_eV_per_angstrom": 0.119, "dopants": {"C": {"effective_coordination_number": 2.48, "oxygen_bond_angstrom": 1.221, "share_of_its_oxygens_on_Si": 0.0, "share_of_its_oxygens_on_Hf": 0.6}, "Ta": {"effective_coordination_number": 4.29, "oxygen_bond_angstrom": 1.896, "share_of_its_oxygens_on_Si": 0.15, "share_of_its_oxygens_on_Hf": 0.54}}, "Si_O_Si_bridges": 47, "oxygens_on_one_Si": 3, "O_O_bonds": 0}, "structure_from_the_learned_potentials": {"cell_angstrom": [10.5, 10.5, 30.0], "elements": "O O Si O Si O O O O O Si Si O O O O O O O Si O O Si O O O O O Si O O O O Si O Si O Si O O Si O O O Si O O O Si O Si Si Si Si Si O O O O O O O O O Si Si Si Si O Si O Si Hf O O O Hf Hf O O O O O O Hf Hf O O O O O O O O O O O O O O O Hf Hf O O Hf Hf O O Hf Hf O O O Hf O O Hf Hf Hf O Hf O O O O O Hf O O Hf Hf O Hf O O O O Hf Hf O O Hf Hf O C O O O O O O O Ta O Ta C O O O O O Ta O O C C O O Ta", "tags": "00010011011110000011101100110101000001010110010010111111110011111000000011221221212122212111122122222211211112222122112211212112221121111212111211111111111111111111111111", "positions_angstrom": [[3.497, 2.172, 6.184], [4.709, 10.22, 8.511], [0.591, 2.062, 8.546], [7.279, 2.472, 8.799], [2.102, 1.363, 6.194], [1.678, 7.81, 5.086], [0.867, 1.899, 10.117], [4.2, 3.287, 11.671], [9.574, 1.588, 8.202], [8.651, 1.245, 10.579], [7.267, 3.937, 9.389], [9.642, 4.694, 10.897], [6.375, 4.251, 10.701], [1.025, 2.388, 5.528], [9.637, 4.157, 6.277], [4.038, 8.484, 5.738], [7.383, 0.137, 8.153], [5.687, 0.768, 6.344], [5.205, 8.01, 10.341], [4.944, 4.674, 11.325], [9.77, 6.286, 10.532], [10.448, 8.305, 8.819], [4.716, 1.021, 9.492], [8.871, 4.192, 9.557], [1.365, 6.654, 7.466], [8.922, 6.267, 7.897], [7.899, 7.942, 9.703], [2.424, 7.734, 9.728], [2.509, 8.99, 5.844], [7.35, 6.723, 17.446], [2.26, 10.498, 5.318], [3.39, 1.084, 10.413], [4.19, 7.248, 8.114], [8.236, 1.189, 9.021], [9.948, 6.637, 5.551], [6.011, 10.142, 7.485], [7.526, 5.428, 5.857], [3.974, 7.156, 9.693], [5.747, 3.474, 6.258], [6.895, 9.618, 11.511], [4.978, 2.168, 6.798], [9.82, 10.318, 14.991], [0.611, 4.09, 11.332], [4.911, 2.234, 8.441], [9.001, 5.64, 6.405], [7.0, 7.067, 12.007], [5.216, 6.1, 6.218], [1.629, 1.094, 7.742], [0.86, 2.478, 11.618], [0.963, 3.523, 7.905], [5.929, 6.765, 13.199], [9.265, 7.185, 9.215], [6.28, 0.494, 12.15], [3.657, 1.785, 11.858], [6.754, 8.167, 10.847], [4.082, 5.651, 10.325], [5.113, 5.446, 12.736], [2.164, 2.012, 12.473], [6.573, 4.87, 8.311], [2.074, 9.091, 7.396], [7.302, 1.688, 12.64], [5.872, 1.112, 10.616], [8.682, 3.85, 11.967], [4.662, 0.771, 12.757], [8.646, 2.195, 11.937], [6.244, 4.941, 6.704], [4.938, 7.596, 6.746], [1.471, 7.997, 8.392], [6.199, 8.6, 7.018], [1.042, 6.544, 5.867], [1.518, 5.007, 5.584], [0.704, 3.779, 6.303], [1.063, 1.141, 19.313], [2.692, 2.46, 19.141], [6.317, 6.552, 23.099], [9.817, 4.029, 22.909], [6.47, 3.432, 20.802], [8.067, 5.437, 23.391], [8.063, 9.316, 24.845], [4.703, 10.21, 21.032], [6.317, 4.028, 22.907], [8.259, 7.836, 20.738], [2.816, 6.552, 23.101], [6.637, 10.227, 13.89], [4.566, 5.438, 23.391], [1.065, 0.19, 23.377], [8.07, 6.877, 24.911], [8.41, 2.664, 20.555], [9.816, 1.309, 23.091], [0.986, 8.03, 20.481], [7.712, 9.296, 16.33], [6.048, 7.689, 19.414], [4.448, 2.74, 20.972], [4.564, 9.317, 24.849], [4.567, 6.876, 24.914], [1.094, 5.122, 21.311], [6.314, 9.28, 22.896], [4.565, 4.063, 24.86], [9.817, 6.555, 23.089], [4.564, 1.621, 24.906], [9.817, 9.283, 22.894], [6.317, 8.027, 24.482], [6.309, 8.589, 17.571], [7.207, 9.859, 18.958], [2.816, 9.278, 22.895], [7.641, 6.178, 19.559], [9.846, 4.165, 20.729], [2.744, 10.394, 19.326], [6.32, 1.783, 19.553], [1.065, 5.437, 23.39], [9.817, 8.025, 24.476], [1.067, 4.064, 24.862], [1.066, 1.621, 24.908], [6.323, 4.721, 19.405], [2.816, 8.026, 24.482], [2.816, 1.304, 23.09], [9.187, 4.559, 16.201], [4.332, 1.293, 19.481], [9.816, 2.771, 24.489], [6.316, 2.77, 24.487], [0.625, 2.285, 15.586], [9.869, 9.07, 20.826], [8.065, 4.063, 24.864], [8.106, 1.309, 17.095], [2.815, 4.028, 22.906], [1.08, 0.011, 21.259], [4.345, 5.418, 21.252], [4.565, 0.188, 23.375], [1.062, 6.876, 24.911], [6.316, 1.304, 23.093], [8.242, 1.121, 19.191], [2.606, 3.776, 20.745], [8.066, 1.621, 24.91], [2.615, 9.08, 20.801], [8.084, 10.467, 21.253], [7.996, 5.112, 21.342], [8.503, 2.138, 14.914], [1.065, 9.316, 24.848], [4.66, 9.612, 14.582], [8.066, 0.191, 23.376], [9.893, 10.384, 19.307], [5.079, 10.432, 17.853], [6.561, 9.148, 20.74], [2.816, 2.77, 24.485], [3.078, 5.442, 19.481], [3.712, 6.121, 20.346], [10.025, 2.334, 18.276], [10.256, 7.424, 17.395], [4.579, 1.986, 17.394], [2.715, 10.336, 14.772], [4.931, 8.02, 13.431], [5.59, 0.73, 15.821], [0.808, 2.682, 20.671], [9.462, 2.72, 16.446], [0.666, 5.669, 14.082], [7.898, 0.299, 15.273], [0.674, 7.679, 16.742], [6.844, 6.387, 14.497], [2.66, 4.563, 14.503], [6.386, 4.193, 16.345], [10.143, 1.855, 12.508], [3.715, 7.384, 20.408], [7.483, 5.475, 16.022], [9.358, 5.281, 19.177], [4.941, 8.501, 16.138], [5.087, 0.921, 17.003], [1.669, 5.118, 14.287], [1.18, 0.268, 17.266], [1.581, 7.957, 16.07], [1.073, 0.432, 15.502]]}, "structure_after_r2SCAN": {"cell_angstrom": [10.5, 10.5, 30.0], "elements": "O O Si O Si O O O O O Si Si O O O O O O O Si O O Si O O O O O Si O O O O Si O Si O Si O O Si O O O Si O O O Si O Si Si Si Si Si O O O O O O O O O Si Si Si Si O Si O Si Hf O O O Hf Hf O O O O O O Hf Hf O O O O O O O O O O O O O O O Hf Hf O O Hf Hf O O Hf Hf O O O Hf O O Hf Hf Hf O Hf O O O O O Hf O O Hf Hf O Hf O O O O Hf Hf O O Hf Hf O C O O O O O O O Ta O Ta C O O O O O Ta O O C C O O Ta", "tags": "00010011011110000011101100110101000001010110010010111111110011111000000011221221212122212111122122222211211112222122112211212112221121111212111211111111111111111111111111", "positions_angstrom": [[3.497, 2.172, 6.184], [4.709, 10.22, 8.511], [0.591, 2.062, 8.546], [7.263, 2.465, 8.855], [2.102, 1.363, 6.194], [1.678, 7.81, 5.086], [0.83, 1.942, 10.127], [4.163, 3.297, 11.632], [9.574, 1.588, 8.202], [8.634, 1.193, 10.585], [7.244, 3.944, 9.405], [9.588, 4.691, 10.904], [6.346, 4.291, 10.708], [1.025, 2.388, 5.528], [9.637, 4.157, 6.277], [4.038, 8.484, 5.738], [7.383, 0.137, 8.153], [5.687, 0.768, 6.344], [5.185, 8.011, 10.349], [4.898, 4.693, 11.313], [9.734, 6.282, 10.542], [10.448, 8.305, 8.819], [4.692, 1.022, 9.488], [8.852, 4.196, 9.55], [1.365, 6.654, 7.466], [8.922, 6.267, 7.897], [7.885, 7.932, 9.745], [2.416, 7.748, 9.73], [2.509, 8.99, 5.844], [7.006, 6.851, 17.531], [2.26, 10.498, 5.318], [3.344, 1.106, 10.376], [4.19, 7.248, 8.114], [8.236, 1.189, 9.021], [9.948, 6.637, 5.551], [6.011, 10.142, 7.485], [7.526, 5.428, 5.857], [3.958, 7.165, 9.687], [5.747, 3.474, 6.258], [6.845, 9.602, 11.577], [4.978, 2.168, 6.798], [9.488, 10.417, 14.996], [0.55, 4.114, 11.387], [4.911, 2.234, 8.441], [9.001, 5.64, 6.405], [6.916, 7.081, 12.071], [5.216, 6.1, 6.218], [1.629, 1.094, 7.742], [0.806, 2.499, 11.635], [0.963, 3.523, 7.905], [5.784, 6.804, 13.214], [9.254, 7.19, 9.217], [6.187, 0.473, 12.179], [3.589, 1.813, 11.822], [6.726, 8.163, 10.88], [4.048, 5.655, 10.3], [5.015, 5.464, 12.731], [2.118, 2.044, 12.465], [6.573, 4.87, 8.311], [2.074, 9.091, 7.396], [7.277, 1.619, 12.659], [5.825, 1.083, 10.636], [8.617, 3.806, 11.941], [4.55, 0.786, 12.735], [8.602, 2.15, 11.93], [6.244, 4.941, 6.704], [4.938, 7.596, 6.746], [1.471, 7.997, 8.392], [6.199, 8.6, 7.018], [1.042, 6.544, 5.867], [1.518, 5.007, 5.584], [0.704, 3.779, 6.303], [0.65, 1.29, 19.374], [2.282, 2.608, 19.197], [5.884, 6.679, 23.165], [9.384, 4.156, 22.975], [6.055, 3.556, 20.859], [7.633, 5.563, 23.457], [7.629, 9.442, 24.911], [4.28, 10.355, 21.09], [5.883, 4.154, 22.973], [7.835, 7.979, 20.795], [2.383, 6.678, 23.166], [6.393, 10.271, 13.936], [4.133, 5.564, 23.457], [0.632, 0.316, 23.443], [7.636, 7.004, 24.977], [7.999, 2.8, 20.584], [9.382, 1.435, 23.157], [0.555, 8.188, 20.54], [7.373, 9.435, 16.412], [5.619, 7.839, 19.465], [4.032, 2.873, 21.02], [4.13, 9.443, 24.915], [4.133, 7.003, 24.98], [0.67, 5.256, 21.369], [5.88, 9.407, 22.961], [4.131, 4.19, 24.926], [9.383, 6.681, 23.155], [4.131, 1.748, 24.972], [9.383, 9.41, 22.959], [5.884, 8.153, 24.547], [5.94, 8.71, 17.604], [6.792, 10.005, 19.012], [2.383, 9.404, 22.961], [7.207, 6.317, 19.63], [9.423, 4.306, 20.789], [2.325, 10.538, 19.391], [5.901, 1.929, 19.58], [0.632, 5.564, 23.456], [9.383, 8.151, 24.542], [0.634, 4.19, 24.928], [0.632, 1.747, 24.974], [5.879, 4.862, 19.491], [2.383, 8.153, 24.548], [2.382, 1.43, 23.155], [8.966, 4.695, 16.21], [3.917, 1.434, 19.504], [9.383, 2.897, 24.555], [5.882, 2.896, 24.553], [0.312, 2.312, 15.614], [9.438, 9.222, 20.894], [7.631, 4.189, 24.929], [7.803, 1.429, 17.121], [2.381, 4.154, 22.972], [0.65, 0.149, 21.329], [3.888, 5.56, 21.316], [4.131, 0.314, 23.441], [0.628, 7.002, 24.977], [5.882, 1.431, 23.159], [7.824, 1.266, 19.207], [2.196, 3.918, 20.8], [7.632, 1.748, 24.975], [2.186, 9.226, 20.863], [7.653, 10.602, 21.32], [7.57, 5.242, 21.407], [8.178, 2.264, 14.966], [0.631, 9.442, 24.914], [4.398, 9.664, 14.56], [7.632, 0.317, 23.442], [9.471, 10.541, 19.376], [4.657, 10.505, 17.877], [6.128, 9.296, 20.787], [2.382, 2.896, 24.551], [2.65, 5.598, 19.529], [3.272, 6.271, 20.404], [9.672, 2.48, 18.323], [9.826, 7.63, 17.445], [4.131, 2.051, 17.397], [2.45, 10.431, 14.83], [4.77, 8.054, 13.43], [5.169, 0.801, 15.835], [0.395, 2.825, 20.733], [9.179, 2.838, 16.466], [-0.102, 6.129, 13.759], [7.633, 0.399, 15.303], [0.08, 8.015, 16.664], [6.633, 6.451, 14.567], [1.951, 5.078, 14.041], [6.192, 4.268, 16.476], [10.099, 1.845, 12.523], [3.285, 7.535, 20.477], [7.24, 5.584, 16.122], [8.913, 5.404, 19.225], [4.632, 8.571, 16.13], [4.648, 0.982, 17.005], [0.928, 5.599, 13.891], [0.814, 0.363, 17.32], [0.847, 8.4, 15.868], [0.778, 0.454, 15.544]]}, "run_times": ["melt and quench of 2 cells with the learned potential PET-MAD, 64 runs (170 atoms): 2,721 to 7,234 s each on 4 vCPUs (AMD EPYC, Intel Xeon).", "r²SCAN relaxation, 125 runs (170 atoms): 143 to 1,451 s each on 16 vCPUs (AMD EPYC, Intel Xeon).", "HSE06 single point, 4 runs (170 atoms): 526 to 774 s each on 16 vCPUs (AMD EPYC, Intel Xeon)."]}